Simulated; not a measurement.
{"formula": "VZn2", "space_group": "Cmcm", "property": "orbital make-up of the electronic states", "method": {"name": "r²SCAN, with Löwdin's projections of the states", "program": "our DFT code", "known_error": "In our tests on 61 crystals, our DFT code and VASP agreed within 0.05 eV on a centre and 1 point on a share nine times in ten, but another choice of orbitals often changes a share by 10 to 60% of itself, and typically moves a centre by 0.1 eV, or by 0.3 for an early metal's d and 0.7 for a metal's p."}, "notes": ["Our DFT code projects the states on free atoms' orbitals, made orthogonal by Löwdin's method, and our own script averages over energy, so counts and shares are approximate.", "A shell's centre is the mean energy of the middle 80% of its filled states, over all its element's atoms, and its marks are the means around their 10% and 90% points. Its count includes its share of the bonds, so a formally empty shell has one too.", "In our tests against measurement (in arXiv:1505.05245 and arXiv:2007.11150), r²SCAN put the d states of Zn and Cd 1.6 to 3.2 eV too high.", "Energies are from the Fermi level, and states are counted down to −17 eV. A shell may have gaps between its marks, so its centre is a mean and needn't be a level. Weight in a distant band can pull a mark far out, and the centre too.", "Densities of states are of both spins, and are converged to about 5%, except beside narrow peaks and in dips. Those at the Fermi level are averaged over about 0.1 eV, so beside a steep edge they take in its tail.", "The rest of the states lies in shells that aren't named, such as most elements' outer s, or in no orbital, as between the atoms. Most metals' empty p shells aren't projected on, so their neighbours' counts and shares take in part of that weight.", "The remaining notes are on the crystal's structure and ground state.", "r²SCAN can give a metal moments that are too large, or that the real one lacks, and can choose the wrong order.", "r²SCAN's large moments on V made several metals' volumes over 5% too large in our tests."], "caution": "The crystal's structure or ground state is in some doubt; see the notes after the results.", "structure": {"cell": {"a": 2.671, "b": 14.302, "c": 4.373}, "sites": [["V", "4c", 0, 0.0461, 0.25], ["Zn", "4c", 0, 0.3831, 0.25], ["Zn", "4c", 0, 0.7165, 0.25]], "relaxed_in": "r²SCAN", "starting_structure": "a calculated one from the Open Quantum Materials Database"}, "values": {"filled_shells": {"V 3d": {"electrons_per_atom": 4.2, "centre_eV": -1.55, "lower_mark_eV": -3.8, "upper_mark_eV": -0.5}, "Zn 3d": {"electrons_per_atom": 10.0, "centre_eV": -7.67, "lower_mark_eV": -8.3, "upper_mark_eV": -7.2}}, "states_at_the_fermi_level_per_eV_per_atom": 0.36, "mean_states_per_eV_per_atom_in_ranges_from_the_fermi_level": {"−1.5 to 0 eV": 0.7, "−0.3 to 0 eV": 0.42, "0 to 0.3 eV": 0.33, "0 to 1.5 eV": 0.49}, "shares_at_the_fermi_level_percent": {"V 3d": 63, "Zn 3d": 1, "the rest": 35}, "states_at_the_fermi_level_per_eV_per_atom_of_its_element": {"V 3d": 0.68, "Zn 3d": 0.008}}, "ground_state": {"method": "r²SCAN", "program": "our DFT code", "energy_above_hull_meV_per_atom": 43, "magnetic_order": "antiferromagnetic"}, "notes_on_the_results": {"notes": ["Within 1.5 eV of the Fermi level the density of states, per eV and atom and averaged over about 0.1 eV, is highest (1.17) at −1.10 eV. It stays above half of that from −1.98 to −0.78 eV, which reaches beyond those 1.5 eV. Within 1.5 eV of the Fermi level it is lowest (0.31) at +0.15 eV.", "The remaining notes are on the crystal's structure and ground state.", "The crystal lies 43 meV per atom above another structure of this formula, one from Alexandria in space group I4/mmm."]}, "run_times": {"this_property": ["Our DFT code, r²SCAN single point with density of states (12 atoms, 280 k-points, 1,755-point k-mesh for the density of states, spin-polarised): 35 s on 16 vCPUs (AMD EPYC)."]}}